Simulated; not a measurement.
{"formula": "MnSn3", "space_group": "P-1", "property": "Bader charges", "method": {"name": "r²SCAN, with Bader's analysis of the density", "program": "our DFT code", "known_error": "In our tests on over 100 crystals, our DFT code's and VASP's mean charges of an element differed by 0.01 e in the median, and by about 0.3 e at most, in perchlorates, where our DFT code's match a calculation with all the electrons."}, "notes": ["Sites are numbered by element in the order of the structure's list, and are given only where an element's atoms differ by 0.05 e or more.", "A Bader charge is not an oxidation state: in a salt it's usually smaller, and in an alloy it also counts how the atoms share the space.", "Our own script averages the atoms' charges, and gives any maximum of the density on a bond between two like atoms of a non-metal or metalloid to those atoms.", "Electrons between the atoms, as in an electride, count as an atom's unless the density has a maximum there.", "The values leave out spin–orbit coupling.", "The remaining notes are on the crystal's structure and ground state.", "r²SCAN puts grey tin, the reference for Sn, about 0.1 eV per atom too far below white tin, the metal (against the real difference in Mehl et al., arXiv:2010.07168). So a metal's formation energy can be about 0.1 eV too high for each Sn atom, as our fit to measured intermetallics also finds, with a wide scatter. That changes its energy above the hull only where elemental Sn is a competing phase.", "r²SCAN can give a metal moments that are too large, or that the real one lacks, and can choose the wrong order."], "caution": "The crystal's structure or ground state is in some doubt; see the notes after the results.", "structure": {"cell": {"a": 5.537, "b": 5.523, "c": 7.1, "alpha": 91.38, "beta": 69.17, "gamma": 74.23}, "sites": [["Mn", "2i", 0.0305, 0.1115, 0.1685], ["Sn", "2i", 0.0783, 0.3573, 0.7905], ["Sn", "2i", 0.2905, 0.7795, 0.4115], ["Sn", "2i", 0.5016, 0.8003, 0.8164]], "relaxed_in": "r²SCAN", "starting_structure": "a calculated one from the Alexandria database"}, "values": {"mean_charges_e": {"Mn": 0.37, "Sn": -0.12}, "charges_of_unlike_sites_e": {"Sn1": -0.12, "Sn2": -0.09, "Sn3": -0.15}, "mean_basin_volumes_Å3": {"Mn": 14.6, "Sn": 27.4}}, "ground_state": {"method": "r²SCAN", "program": "our DFT code", "energy_above_hull_meV_per_atom": 127, "magnetic_order": "antiferromagnetic", "kind_of_order_is_decided_in_this_method": false}, "notes_on_the_results": {"notes": ["The remaining notes are on the crystal's structure and ground state.", "Started from a learned potential's guess instead, DFT relaxes the crystal into another form, with space group C2/m and 24.61 Å³ per atom, which is 58 meV per atom lower.", "Another structure of this formula, one built by analogy with a form of CoSn₃, in space group Cmce, lies 53 meV per atom below the crystal.", "The magnetic order is undecided, since the lowest states are too close to rank with confidence."]}, "run_times": {"this_property": ["Our DFT code, r²SCAN single point with Bader charges (16 atoms, 243 k-points, spin-polarised): 2.2 min on 16 vCPUs (AMD EPYC)."]}}